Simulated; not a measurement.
{"reaction": "WCl(NH2)5 → W(NH2)5 + Cl", "what": "Loss of Cl from pentaamidochlorotungsten as a radical, in the gas", "ligands": {"NH2": "amido"}, "about": "Each species is calculated as one uncharged molecule in vacuum, in its lowest form found, whatever its form in a real solid, liquid or vapour. Molecules are chosen to fill series, and some have never been made.", "series": ["Loss of Cl from WClZ5 as a radical, in the gas", "Loss of Cl from WClₙ(NH2)₆₋ₙ as a radical, in the gas"], "method": {"program": "The DFT code, in Gaussian basis sets, with all electrons and scalar relativity (X2C).", "structures": "Shapes, conformers and spins were searched with the learned potential OrbMol-v2. The lowest few of each spin were then relaxed in PBE0-D3(BJ), which also gave the harmonic vibrations. That used x2c-TZVPPall on C and H, and the energies' basis on other atoms.", "energies": "Single points on those structures, each with a search for lower electronic states, in x2c-TZVPPall (quadruple zeta from K on) with added diffuse functions, and with no counterpoise correction. Open shells are unrestricted, and so is a singlet where that lowers it. Each species has the spin that is lowest in ωB97M-V, which is the main method. ωB97M(2) is a double hybrid. Its second-order term can fail badly for a partly filled d shell, above all in the first row.", "CCSD(T)": "On restricted Hartree–Fock orbitals, in x2c-TZVPPall, plus MP2's change on going to x2c-QZVPPall with added diffuse functions. Hf to Hg instead have cc-pwCVTZ-PP and cc-pwCVQZ-PP, with core potentials. The valence is correlated, with any shells just under it, and the rest is frozen. It isn't extrapolated to a complete basis.", "thermal_terms": "An ideal gas at 1 bar, of rigid rotors with PBE0-D3(BJ)'s unscaled harmonic vibrations. The entropy of modes under about 100 cm⁻¹ is damped by Grimme's formula. Only one conformer counts, so entropies and free energies of floppy molecules are rough. All the methods share these terms, and the spin–orbit shift.", "charges_and_bond_orders": "Intrinsic charges and spin populations come from the DFT code's own form of intrinsic atomic orbitals, and bond orders are Wiberg–Mayer indices in similar orbitals.", "spin_orbit_coupling": "Its shift is that of self-consistent two-component PBE0, in a triple-zeta basis with spin–orbit core potentials on heavy atoms. A light degenerate radical has its first-order lowering instead, and a free F, Cl or Br atom has its hydride's shift plus that lowering (an atom's from the DFT code's built-in PBE atom)."}, "check_against_measurements": "On 30 measured transition metals' bond enthalpies (nearly all to F, Cl or methyl, and none of them to Zr or Hf), ωB97M-V is off by a mean of 18 kJ/mol (4.8%), and passes the marks that were set beforehand. Its changes between like molecules are 23% off, and 47 of the 49 clear ones have the right sign. The other methods' mean errors are PBE0-D3(BJ) 3.7%, r²SCAN-D4 6.2%, ωB97M(2) 5.3%, CCSD(T) 3.8% on 25. CCSD(T)'s leaves out 1 case with a free Cu atom or opposed spins, withheld by a rule made after this check showed that such values can be far off.", "check_of_the_search": "Of 139 random reactions that were searched again, with 2.5 times the effort and other random starts, 0 of 263 species and 2 of 32 saddles came out over 4 kJ/mol lower. The largest fall in a barrier was 41 kJ/mol (13%). The reaction enthalpies moved by a mean of 0.1 kJ/mol (0.04%). That leaves out 1 whose repeat hadn't ended.", "products_less_reactants": {"enthalpy_at_298_K_kJ_per_mol": {"ωB97M-V": 254.2, "PBE0-D3(BJ)": 270.2, "r²SCAN-D4": 292.5, "ωB97M(2)": 274.9, "CCSD(T)": 266.7}, "agreement": "The 5 values agree on its sign. They span 38 kJ/mol, or 15% of ωB97M-V's.", "its_parts_kJ_per_mol": {"ωB97M-V electronic energy": 267.6, "spin–orbit shift": -4.4, "PBE0-D3(BJ) zero-point energy": -14.9, "heating to 298 K": 5.8}, "PBE0-D3(BJ)_entropy_at_298_K_J_per_mol_K": 152, "ωB97M-V_Gibbs_energy_at_1_bar_kJ_per_mol": {"298 K": 209, "500 K": 178, "700 K": 147}, "D3(BJ)_dispersion's_part_of_PBE0's_value_kJ_per_mol": 11.5}, "the_broken_bond_in_PBE0-D3(BJ)": {"ligand": "Cl", "distances_Å": {"W–Cl": 2.412}, "bond_order": 0.63, "relaxed_force_constant_N_per_m": 133, "ligand's_intrinsic_charge_e": -0.48, "ligand's_Bader_charge_e": -0.64, "electronic_energy_to_part_the_unrelaxed_fragments_kJ_per_mol": 430, "their_relaxation_afterwards_kJ_per_mol": {"the rest": -146, "the ligand": 0}}, "ceilings_on_the_rate": {"method": "A rough ceiling, as no path was searched: the equilibrium constant, times the rate at which the two products would rejoin if every collision of hard spheres 5 Å across did so, and at most kT/h. A barrier to rejoining, a change of spin or the need to line up makes the real rate lower, perhaps by powers of ten. It's the forward rate alone, in the high-pressure limit, so a small molecule at a reactor's pressure can be far slower, and a surface far faster. The rates aren't checked against measurements, and an error of 10 kJ/mol changes one 8-fold at 300 °C. The methods share their entropies, whose error can be tenfold too, and isn't in the spread.", "200 °C": {"log10_of_the_rate_per_s": {"ωB97M-V": -10.3, "PBE0-D3(BJ)": -12.0, "r²SCAN-D4": -14.5, "ωB97M(2)": -12.5, "CCSD(T)": -11.6}, "spread_across_methods_in_powers_of_ten": 4.2, "in_ωB97M-V": {"set_by": "the products' parting", "ΔH_kJ_per_mol": 256, "log10_of_the_prefactor_of_exp(−ΔH/RT)_per_s": 18.0}}, "300 °C": {"log10_of_the_rate_per_s": {"ωB97M-V": -5.4, "PBE0-D3(BJ)": -6.8, "r²SCAN-D4": -8.9, "ωB97M(2)": -7.3, "CCSD(T)": -6.5}, "spread_across_methods_in_powers_of_ten": 3.5, "in_ωB97M-V": {"set_by": "the products' parting", "ΔH_kJ_per_mol": 256, "log10_of_the_prefactor_of_exp(−ΔH/RT)_per_s": 18.0}}, "400 °C": {"log10_of_the_rate_per_s": {"ωB97M-V": -1.9, "PBE0-D3(BJ)": -3.2, "r²SCAN-D4": -4.9, "ωB97M(2)": -3.5, "CCSD(T)": -2.9}, "spread_across_methods_in_powers_of_ten": 3.0, "in_ωB97M-V": {"set_by": "the products' parting", "ΔH_kJ_per_mol": 256, "log10_of_the_prefactor_of_exp(−ΔH/RT)_per_s": 18.0}}}, "species": [{"species": "WCl(NH2)5", "name": "pentaamidochlorotungsten", "formula": "H10ClN5W", "spin": "singlet", "starts_relaxed": {"by the learned potential": 40, "by DFT, until clearly higher": 1}, "in_PBE0-D3(BJ)": {"bonds_to_the_centre": [{"ligand": "Cl", "count": 1, "distances_Å": {"W–Cl": 2.412}, "bond_order": 0.63, "relaxed_force_constant_N_per_m": 133, "ligand's_intrinsic_charge_e": -0.48}, {"ligand": "NH2", "count": 4, "distances_Å": {"W–N": 1.966}, "bond_order": 1.05, "relaxed_force_constant_N_per_m": 336, "ligand's_intrinsic_charge_e": -0.21}, {"ligand": "NH2", "count": 1, "distances_Å": {"W–N": 1.986}, "bond_order": 0.96, "relaxed_force_constant_N_per_m": 300, "ligand's_intrinsic_charge_e": -0.26}], "angles_degrees": {"Cl–W–N": [79, 85, 87, 113, 157], "N–W–N": [78, 80, 87, 88, 91, 110, 112, 154, 156]}, "centre's_charge_e": {"intrinsic": 1.71, "Bader": 2.83}, "dipole_moment_D": 4.09, "highest_filled_level_eV": -6.66, "orbital_gap_eV": 4.6, "zero_point_energy_kJ_per_mol": 351.3, "entropy_at_298_K_J_per_mol_K": 428, "strongest_harmonic_infrared_bands_[cm⁻¹,km/mol]": [[552, 149], [574, 117], [667, 158], [1531, 163], [3581, 139]], "atoms_Å": "W 0.000 0.000 0.000; Cl -1.130 2.130 -0.062; N 1.732 0.065 0.928; H 2.585 0.329 0.461; H 1.914 -0.391 1.810; N 0.885 0.866 -1.526; H 1.536 0.378 -2.123; H 0.858 1.856 -1.709; N -0.559 -0.112 1.902; H -1.538 -0.207 2.122; H -0.090 0.406 2.629; N 0.532 -1.774 -0.638; H -0.021 -2.329 -1.270; H 1.411 -2.207 -0.409; N -1.760 -0.742 -0.495; H -2.543 -0.127 -0.655; H -2.049 -1.704 -0.414"}}, {"species": "W(NH2)5", "name": "pentaamidotungsten", "formula": "H10N5W", "spin": "doublet", "⟨S²⟩_in_ωB97M-V": 0.755, "starts_relaxed": {"by the learned potential": 40, "by DFT, until clearly higher": 1}, "in_PBE0-D3(BJ)": {"bonds_to_the_centre": [{"ligand": "NH2", "count": 2, "distances_Å": {"W–N": 1.959}, "bond_order": 0.93, "relaxed_force_constant_N_per_m": 352, "ligand's_intrinsic_charge_e": -0.34}, {"ligand": "NH2", "count": 2, "distances_Å": {"W–N": 1.983}, "bond_order": 0.93, "relaxed_force_constant_N_per_m": 326, "ligand's_intrinsic_charge_e": -0.33}, {"ligand": "NH2", "count": 1, "distances_Å": {"W–N": 1.945}, "bond_order": 0.98, "relaxed_force_constant_N_per_m": 383, "ligand's_intrinsic_charge_e": -0.3}], "angles_degrees": {"N–W–N": [88, 95, 117, 126, 170]}, "centre's_charge_e": {"intrinsic": 1.64, "Bader": 2.61}, "centre's_intrinsic_spin_population": 1.01, "dipole_moment_D": 0.22, "highest_filled_level_eV": -5.32, "orbital_gap_eV": 3.99, "zero_point_energy_kJ_per_mol": 336.5, "entropy_at_298_K_J_per_mol_K": 415, "strongest_harmonic_infrared_bands_[cm⁻¹,km/mol]": [[399, 280], [429, 130], [578, 370], [678, 216], [1573, 139]], "atoms_Å": "W 0.000 0.000 0.000; N 1.748 0.540 0.698; H 2.594 0.001 0.595; H 1.956 1.457 1.064; N 0.866 -1.653 -0.669; H 1.729 -2.049 -0.319; H 0.600 -2.162 -1.502; N -1.195 -0.920 1.228; H -1.213 -1.919 1.341; H -1.859 -0.445 1.816; N -0.653 1.817 0.449; H -1.367 2.328 -0.054; H -0.238 2.441 1.129; N -0.656 0.300 -1.821; H -0.459 -0.305 -2.604; H -1.096 1.151 -2.134"}}, {"species": "Cl", "name": "chlorine atom", "formula": "Cl", "smiles": "[Cl]", "spin": "doublet", "⟨S²⟩_in_ωB97M-V": 0.752}], "run_times": ["search over shapes, conformers and spins, with the learned potential OrbMol-v2, 2 runs (16 to 17 atoms): 130 to 182 s each on 4 vCPUs (AMD EPYC, Intel Xeon).", "PBE0-D3(BJ) relaxations and vibrations, in the DFT code, 2 runs (16 to 17 atoms): 451 to 540 s each on 8 vCPUs (AMD EPYC).", "single points in four functionals, with PBE0's charges and bond orders, in the DFT code, 2 runs (16 to 17 atoms): 217 to 227 s each on 8 vCPUs (AMD EPYC).", "PBE0-D3(BJ) relaxations and vibrations, in the DFT code (1 atoms): 5 s on 4 vCPUs (Intel Xeon).", "single points in four functionals, with PBE0's charges and bond orders, in the DFT code (1 atoms): 7 s on 4 vCPUs (Intel Xeon).", "PBE0 single points without and with spin–orbit coupling, in the DFT code (17 atoms): 29 s on 8 vCPUs (AMD EPYC).", "CCSD(T) in a triple-zeta basis, and MP2 in a quadruple-zeta one, in the DFT code (17 atoms): 605 s on 16 vCPUs (AMD EPYC).", "PBE0 single points without and with spin–orbit coupling, in the DFT code, 2 runs (2 to 16 atoms): 3 to 101 s each on 4 vCPUs (AMD EPYC).", "CCSD(T) in a triple-zeta basis, and MP2 in a quadruple-zeta one, in the DFT code, in which at least one calculation stopped for want of memory (16 atoms): 83 s on 16 vCPUs (AMD EPYC).", "CCSD(T) in a triple-zeta basis, and MP2 in a quadruple-zeta one, in the DFT code (16 atoms): 743 s on 32 vCPUs (AMD EPYC).", "CCSD(T) in a triple-zeta basis, and MP2 in a quadruple-zeta one, in the DFT code (1 atoms): 4 s on 4 vCPUs (AMD EPYC).", "PBE0-D3(BJ) single points of the two unrelaxed fragments, in the DFT code (16 atoms): 50 s on 4 vCPUs (AMD EPYC)."]}